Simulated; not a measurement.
{"formula": "CdZn4Se5", "space_group": "I-4m2", "property": "Seebeck coefficient against doping and temperature", "of": {"carriers": "electrons"}, "method": {"name": "Boltzmann equation at a constant relaxation time, on r²SCAN's bands with spin–orbit coupling", "program": "The DFT code and BoltzTraP2 26.3.1", "known_error": "In our only tests with gaps over 1 eV in r²SCAN, on three oxides and TiCoSb, whose gaps reach 2.2 eV, it fell short of all 14 measured coefficients, typically by a third. Our checks add no k-points between the lines that a note describes, so a value can occasionally be off by several times what they show, above all where many bands cross near an edge, as in a supercell."}, "notes": ["Each mass is that of one parabolic band with as many electrons and the same conductivity or Seebeck coefficient.", "The values without an axis are for grains of all orientations side by side.", "While one sign of carrier conducts, the coefficient depends on how the relaxation time changes with energy, and not on its length. The second set of values has scattering in proportion to the density of states, which in doped crystals missed measurements by more, nearly always falling short, and sometimes had the wrong sign.", "The highest power factor is sought among the dopings of 10¹⁷ to 10²¹ per cm³ that give the coefficient the carriers' own sign, and leave the Fermi level within 0.5 eV of the gap.", "Doping only moves the Fermi level in the static crystal's bands, which is crude at 10²¹ per cm³. Phonon drag and polarons are left out, and whether the crystal can be so doped or so heated isn't calculated.", "The remaining notes are on the crystal's structure and ground state.", "The gap in r²SCAN is typically 20 to 30% too narrow, by our tests."], "caution": "Some of these results are doubtful; see the notes after them.", "values": {"net_doping_per_cm3": [1e+18, 1e+19, 1e+20, 1e+21], "seebeck_coefficient_microvolt_per_K": {"300 K": [-227, -78, -21, null], "600 K": [-317, -141, -43, null], "900 K": [-373, -188, -63, null]}, "seebeck_coefficient_with_scattering_by_density_of_states_microvolt_per_K": {"300 K": [-180, -45, -3, null], "600 K": [-262, -92, -8, null], "900 K": [-313, -131, -15, null]}, "seebeck_coefficient_by_axis_microvolt_per_K": {"a": {"300 K": [-227, -78, -21, null], "600 K": [-317, -141, -43, null], "900 K": [-373, -188, -64, null]}, "c": {"300 K": [-228, -78, -21, null], "600 K": [-317, -141, -42, null], "900 K": [-373, -188, -60, null]}}, "conductivity_over_relaxation_time_1e18_per_ohm_m_s": {"300 K": [0.22, 2.0, 13, null], "600 K": [0.2, 1.9, 13, null], "900 K": [0.19, 1.8, 13, null]}, "conductivity_over_relaxation_time_by_axis_1e18_per_ohm_m_s": {"a": {"300 K": [0.22, 2.0, 13, null], "600 K": [0.2, 1.9, 13, null], "900 K": [0.19, 1.8, 13, null]}, "c": {"300 K": [0.22, 2.0, 13, null], "600 K": [0.2, 1.9, 13, null], "900 K": [0.18, 1.8, 13, null]}}, "undoped_seebeck_coefficient_microvolt_per_K": {"900 K": -639}, "undoped_seebeck_coefficient_with_scattering_by_density_of_states_microvolt_per_K": {"900 K": -822}, "undoped_seebeck_coefficient_by_axis_microvolt_per_K": {"a": {"900 K": -608}, "c": {"900 K": -706}}, "undoped_conductivity_over_relaxation_time_1e18_per_ohm_m_s": {"900 K": 0.00051}, "undoped_conductivity_over_relaxation_time_by_axis_1e18_per_ohm_m_s": {"a": {"900 K": 0.00052}, "c": {"900 K": 0.00049}}, "undoped_carriers_of_each_sign_per_cm3": {"900 K": 2400000000000000.0}, "fermi_level_above_the_conduction_band_bottom_eV": {"300 K": [0.01, 0.13, 0.49, null], "600 K": [-0.06, 0.11, 0.48, null], "900 K": [-0.14, 0.07, 0.46, null]}, "conductivity_mass_in_electron_masses": {"300 K": [0.13, 0.14, 0.21, null], "600 K": [0.14, 0.15, 0.21, null], "900 K": [0.15, 0.16, 0.22, null]}, "seebeck_mass_in_electron_masses": {"300 K": [0.12, 0.13, 0.15, null], "600 K": [0.13, 0.13, 0.15, null], "900 K": [0.13, 0.13, 0.15, null]}, "highest_power_factor_over_relaxation_time_1e10_W_per_m_K2_s": {"300 K": 1.4, "600 K": 3.7, "900 K": 6.7}, "doping_at_that_power_factor_per_cm3": {"300 K": 4e+18, "600 K": 1e+19, "900 K": 2e+19}, "seebeck_coefficient_at_that_power_factor_microvolt_per_K": {"300 K": -133, "600 K": -136, "900 K": -139}, "gap_of_these_bands_eV": 1.47}, "structure": {"cell": {"a": 4.057, "c": 28.986}, "sites": [["Cd", "2a", 0, 0, 0], ["Zn", "4e", 0, 0, 0.2019], ["Zn", "4e", 0, 0, 0.3944], ["Se", "2c", 0, 0.5, 0.25], ["Se", "4f", 0, 0.5, 0.0578], ["Se", "4f", 0, 0.5, 0.6537]], "relaxed_in": "r²SCAN", "starting_structure": "a calculated one from the Materials Project"}, "ground_state": {"method": "r²SCAN", "program": "dft", "energy_above_hull_meV_per_atom": 9, "magnetic_order": "none"}, "notes_on_the_results": {"notes": ["The bands have a gap of 1.47 eV, against a gap of 1.59 eV without spin–orbit coupling.", "The sums count the calculated bands' states within 1.2 eV of the band edges, with BoltzTraP2's limit on the Fermi function's argument (fd._FD_XMAX) set to 60. For the second set, our script finds the mean squared velocity at each energy in bins of 0.005 meV, on up to eight randomly shifted k-meshes.", "BoltzTraP2 interpolated the bands from 144 k-points that symmetry leaves distinct, and misses further points near the edges by about 2 meV. The crystal's lattice planes lie up to 14.5 Å apart, so each k-point near a band edge was put on a line of 12 across the zone, at right angles to those planes. As a check, the sums were repeated with lines of half as many, and with a Fourier series that is smoother from one line to the next, each time with other random shifts. That changes the given tables of Seebeck coefficients and conductivities by 3% or less, with a coefficient's size taken as at least 86 μV/K and at most 500.", "The undoped values hang on the gap, and the coefficient above all on the assumption that electrons and holes have the same relaxation time. At 900 K they hold only for a perfect crystal, since a real one's defects can outnumber so few carriers. At 300 and 600 K so few carriers cross the gap that they aren't given.", "A null Seebeck coefficient at one doping is where the Fermi level would lie over 0.5 eV beyond the gap, which wasn't calculated.", "The remaining notes are on the crystal's structure and ground state.", "Learned potentials relaxed some other structures of this formula and put them higher, and DFT didn't calculate them, so one may still be lower."]}, "run_times": {"this_property": ["r²SCAN+SOC single point with band energies, 2 runs (10 atoms, 49 k-points): 25 s (bands at 30 k-points) and 27 s (bands at 46 k-points) on 16 vCPUs (AMD EPYC).", "r²SCAN+SOC single point with band energies, 2 runs (10 atoms, 49 k-points): 36 s (bands at 7 k-points) and 3.1 min (bands at 91 k-points) on 4 vCPUs.", "BoltzTraP2, band interpolation and Boltzmann transport, 3 runs (10 atoms, 16 bands): from 17 s (88 irreducible k-points) to 19 s (144 irreducible k-points) on 4 vCPUs (AMD EPYC), summing to 53 s.", "Together these used 32 vCPU-minutes."]}}